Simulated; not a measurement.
{"formula": "TlNdSiS4", "space_group": "P2_1/m", "property": "relaxed structure and formation energy", "method": {"name": "r²SCAN+rVV10", "program": "our DFT code"}, "notes": ["A learned potential took the relaxation's first steps, and DFT finished it. No distortion of lower symmetry was looked for, except any that an order of spins or orbitals brings, so the crystal may be unstable against one.", "The values with spin–orbit coupling rest on a further run, with no atom moved. All the others leave it out. In our tests on six compounds, our DFT code and VASP differed by 0.01 eV per atom on average in the coupling's effect on the formation energy.", "The hull is built from a list of measured and predicted phases of these elements, in the same method. Most of those were relaxed by a learned potential and then loosely by DFT, which in a few left the potential's cell as it was.", "A label such as S1 counts that element's sites, in the structure's order.", "Our list of phases has no other structure of this formula, so none was compared.", "Nd is calculated as trivalent, with its 4f electrons held in the core, so their moment and levels are left out. Its PAW file is pslibrary's, regenerated with an added f projector that was set by agreement with VASP.", "Holding 4f in the core leaves false steps in formation energy from one lanthanide to the next. The energy above the hull mostly cancels these steps. A frozen 4f shell overstates the lanthanides' contraction. In our r²SCAN tests against measured cells, insulators' volumes were typically 2% too large with Pr or Nd and 1 to 2% too small with Dy to Tm, against 0.5% too large with Y, La or Lu.", "The gap in r²SCAN+rVV10 is usually too narrow, but the 4f levels that are left out, above all Pr's and Tb's, can really lie inside a wide gap, and make the real one narrower still.", "Its values with spin–orbit coupling are our DFT code's without it, plus the changes that VASP finds in r²SCAN, since our DFT code can't add it with our PAW files that hold 4f electrons in the core."], "structure": {"cell": {"a": 6.485, "b": 6.525, "c": 8.616, "beta": 107.95}, "sites": [["Tl", "2e", 0.2318, 0.25, 0.4323], ["Nd", "2e", 0.2664, 0.25, 0.9467], ["Si", "2e", 0.7114, 0.25, 0.8135], ["S", "2e", 0.8985, 0.25, 0.0651], ["S", "2e", 0.9041, 0.25, 0.6578], ["S", "4f", 0.5034, 0.0036, 0.2253]], "relaxed_in": "r²SCAN+rVV10", "before_relaxation": {"source": "a calculated one from the Alexandria database", "space_group": "P2_1/m", "cell": {"a": 6.581, "b": 6.577, "c": 8.831, "beta": 106.91}, "sites": [["Tl", "2e", 0.2342, 0.25, 0.43], ["Nd", "2e", 0.2669, 0.25, 0.9469], ["Si", "2e", 0.719, 0.25, 0.8212], ["S", "2e", 0.9019, 0.25, 0.0651], ["S", "2e", 0.9127, 0.25, 0.6683], ["S", "4f", 0.4946, 0.0024, 0.2168]]}}, "values": {"formation_energy_eV_per_atom": -1.371, "energy_above_hull_meV_per_atom": 0, "band_gap_eV": 2.73, "gap_is_direct": false, "least_direct_gap_eV": 2.76, "density_g_per_cm3": 4.84, "volume_Å3_per_atom": 24.77, "magnetic_order_without_4f_moments": "none", "formation_energy_with_spin_orbit_eV_per_atom": -1.349, "band_gap_with_spin_orbit_eV": 2.69, "least_direct_gap_with_spin_orbit_eV": 2.73, "dimensions_of_bonding": 3, "is_polar": false, "nearest_neighbours_Å": {"Si–S": 2.1, "Nd–S": 2.85, "Tl–S": 3.24}, "neighbours": {"Tl": "8 S at 3.24 to 3.41 Å", "Nd": "8 S (6 at 2.85 to 2.92 and 2 at 3.42 Å) and 2 Si at 3.42 Å [1 more S at 3.91 Å]", "Si": "4 S (1 at 2.10, 2 at 2.12 and 1 at 2.13 Å) [SiS₄ tetrahedron, angles 102 to 113°]", "S1": "1 Si at 2.13 Å, 3 Nd (1 at 2.87 and 2 at 3.42 Å) and 1 Tl at 3.24 Å", "S2": "1 Si at 2.10 Å, 1 Nd at 2.85 Å and 3 Tl (1 at 3.29 and 2 at 3.41 Å)", "S3": "1 Si at 2.12 Å, 2 Nd at 2.90 and 2.92 Å and 2 Tl at 3.29 and 3.36 Å"}, "shortest_distances_of_other_pairs_Å": {"Tl–Si": 3.76}, "lowest_mixture_of_other_formulas": [{"formula": "Nd2SiS5", "space_group": "P2_1/c", "share_of_atoms": 0.571, "formation_energy_eV_per_atom": -1.837, "structure_is_from": "the Materials Project"}, {"formula": "Tl2SiS3", "space_group": "P-1", "share_of_atoms": 0.429, "formation_energy_eV_per_atom": -0.691, "structure_is_from": "the Materials Project"}], "energy_above_that_mixture_meV_per_atom": -25}, "notes_on_the_results": {"notes": ["Through its 8 S, Tl shares faces with 2 Nd, edges with 4 Tl, 2 Nd and 3 Si, and corners with 2 Tl, 4 Nd and 2 Si. Through its 8 S, Nd shares faces with 2 Tl, edges with 2 Tl, 4 Nd and 4 Si, and corners with 4 Tl and 2 Nd. Through its 4 S, Si shares edges with 3 Tl and 4 Nd, and corners with 2 Tl.", "The formation energy is relative to hcp Tl, double hcp Nd, diamond Si and orthorhombic S₈.", "The relaxed crystal is itself among the listed phases, one from Alexandria.", "No moments survive from a start with parallel spins.", "The band gap is indirect, from Γ to the zone-boundary point k = (0.5, 0, −0.5). The least direct gap lies at the zone-boundary point k = (0.5, 0, −0.5). Here k is in the reciprocal axes of the conventional cell.", "In VASP's r²SCAN, the gap with spin–orbit coupling is 2.72 eV, against 2.76 eV without it."], "on_the_method": {"known_error": "On compounds with a large volume per atom in our tests, it missed measured formation enthalpies by 0.06 eV per atom and volumes by 1.7% on average. Its competing phases and elements may have used any of our builds. Put on one zero, their energies agreed within 0.13 meV per atom in nine of ten, but about one magnetic run in fifty ended in another state."}}, "run_times": {"relaxation_and_ground_state": ["The learned potential PET-OMat, first guess at the structure, which DFT may not use (14 atoms): 16 s on 4 vCPUs (AMD EPYC).", "Our DFT code, r²SCAN+rVV10 single point (14 atoms, 24 k-points, spin-polarised): 17 s on 4 vCPUs (Intel Xeon).", "Our DFT code, r²SCAN+rVV10 relaxation, 2 runs (14 atoms): 7 s (24 k-points, 7 steps) and 10 s (120 k-points, 2 steps) on 16 vCPUs.", "Our DFT code, r²SCAN+rVV10 single point with band energies (14 atoms, 30 k-points, bands at 75 k-points): 9 s on 16 vCPUs (Intel Xeon).", "Our DFT code, r²SCAN+rVV10 single point with band energies (14 atoms, 30 k-points, bands at 17 k-points): 17 s on 4 vCPUs (Intel Xeon)."]}}